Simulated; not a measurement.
{"formula": "RhGeF6", "space_group": "P-1", "property": "orbital make-up of the electronic states", "method": {"name": "r²SCAN, with Löwdin's projections of the states", "program": "our DFT code", "known_error": "In our tests on 61 crystals, our DFT code and VASP agreed within 0.05 eV on a centre and 1 point on a share nine times in ten, but another choice of orbitals often changes a share by 10 to 60% of itself, and typically moves a centre by 0.1 eV, or by 0.3 for an early metal's d and 0.7 for a metal's p."}, "notes": ["Our DFT code projects the states on free atoms' orbitals, made orthogonal by Löwdin's method, and our own script averages over energy, so counts and shares are approximate.", "A shell's centre is the mean energy of the middle 80% of its filled states, over all its element's atoms, and its marks are the means around their 10% and 90% points. Its count includes its share of the bonds, so a formally empty shell has one too.", "What a shell has below the lowest energy that is counted, as in the 2s bands of N, O and F, is left out, so its count can be short.", "Energies are from the valence-band top, and states are counted down to −12 eV, or −17 for Ge 4s. A shell may have gaps between its marks, so its centre is a mean and needn't be a level. Weight in a distant band can pull a mark far out, and the centre too.", "The shares of the highest filled and the lowest empty state are means over any states that are degenerate with them. Those within 0.3 eV can differ, since a flatter band nearby can outweigh that state.", "The rest of the states lies in shells that aren't named, such as most elements' outer s, or in no orbital, as between the atoms. Most metals' empty p shells aren't projected on, so their neighbours' counts and shares take in part of that weight.", "The remaining notes are on the crystal's structure and ground state.", "r²SCAN can choose the wrong magnetic order, or give one to a crystal that really has none."], "caution": "The crystal's structure or ground state is in some doubt; see the notes after the results.", "values": {"filled_shells": {"Rh 4d": {"electrons_per_atom": 7.4, "centre_eV": -0.83, "lower_mark_eV": -5.6, "upper_mark_eV": -0.1}, "Ge 4s": {"electrons_per_atom": 0.5, "centre_eV": -10.07, "lower_mark_eV": -10.2, "upper_mark_eV": -8.1}, "Ge 4p": {"electrons_per_atom": 0.7, "centre_eV": -7.27, "lower_mark_eV": -8.0, "upper_mark_eV": -5.2}, "F 2p": {"electrons_per_atom": 5.6, "centre_eV": -5.17, "lower_mark_eV": -7.7, "upper_mark_eV": -3.7}}, "shares_within_0.3_eV_of_the_valence_band_top_percent": {"Rh 4d": 86, "F 2p": 12, "the rest": 2}, "shares_within_0.3_eV_of_the_conduction_band_bottom_percent": {"Rh 4d": 72, "F 2p": 20, "Ge 4s": 2, "Ge 4p": 1, "the rest": 5}, "shares_of_the_highest_filled_state_percent": {"Rh 4d": 75, "F 2p": 20, "the rest": 5}, "shares_of_the_lowest_empty_state_percent": {"Rh 4d": 70, "F 2p": 20, "Ge 4s": 4, "the rest": 6}, "other_spins_edge_below_the_valence_band_top_eV": 0.12, "other_spins_edge_above_the_conduction_band_bottom_eV": 0.54, "top_and_bottom_have_opposite_spins": false}, "structure": {"cell": {"a": 4.865, "b": 5.064, "c": 5.261, "alpha": 63.94, "beta": 89.71, "gamma": 61.03}, "sites": [["Rh", "1a", 0, 0, 0], ["Ge", "1f", 0.5, 0, 0.5], ["F", "2i", 0.123, 0.1513, 0.2606], ["F", "2i", 0.2643, 0.1514, 0.7321], ["F", "2i", 0.4446, 0.4132, 0.2878]], "relaxed_in": "r²SCAN", "starting_structure": "a calculated one from the Alexandria database"}, "ground_state": {"method": "r²SCAN", "program": "our DFT code", "energy_above_hull_meV_per_atom": 26, "magnetic_order": "ferromagnetic", "kind_of_order_is_decided_in_this_method": false}, "notes_on_the_results": {"notes": ["The remaining notes are on the crystal's structure and ground state.", "The magnetic order is undecided, since the lowest states are too close to rank with confidence.", "The gap depends on the order: in r²SCAN and on the same k-points, another state, with opposed spins and no net moment, has a gap that is 0.18 eV wider.", "Without a U, the gap in r²SCAN of a compound with moments on an open d shell can be several times too narrow.", "The ground state leaves out spin–orbit coupling, which is strong on Rh, and can change or remove the moments, and with them the order and any gap."]}, "run_times": {"this_property": ["Our DFT code, r²SCAN single point with density of states (8 atoms, 252 k-points, 2,520-point k-mesh for the density of states, spin-polarised): 66 s on 16 vCPUs (AMD EPYC)."]}}